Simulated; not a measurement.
{"formula": "SmMg2H7", "space_group": "P4_12_12", "property": "surface energy and band edges", "of": {"face": "(1 0 1)", "terminations": ["H (out of Mg2H3), with MgH (out of Mg2H3) at 0.19 Å, Mg at 0.41 Å, half a plane of H at 0.75 Å and H at 1.22 Å beneath it as cut", "half a plane of H, with MgH2 (out of Mg2H3) at 0.51 Å, Mg2H2 (out of Mg2H3) at 0.79 Å and Mg at 0.95 Å beneath it as cut"]}, "method": {"name": "r²SCAN on a slab, with HSE06 for the band edges that are marked so", "program": "our DFT code", "known_error": "In our tests on ten faces, ionisation energies were on average 0.4 eV off in HSE06 and 0.8 in r²SCAN, and up to 1.1 and 1.7 too low (MgO), and seven faces' affinities 0.3 and 0.4 eV off on average, and up to 0.9 and 1.2; the surface energy is untested."}, "notes": ["The band edges are the crystal's own, and leave out the face's states in the gap, which either side may hold.", "The cut isn't flat, but goes round some atoms.", "The cut breaks 18.7 Mg–H (1.91 to 2.09 Å) and 8.6 Sm–H (2.39 to 2.49 Å) bonds per nm², for the two new faces together.", "The slab's two sides differ, so its energy and stress are their means, and any pair of numbers is in the order of the terminations.", "The band edges leave out the 4f levels of Sm, which may really lie in the gap and set the ionisation energy or the affinity.", "The slab is bare and stoichiometric. A learned potential (PET-OMat) chose its cut and starting positions, from which r²SCAN relaxed it, with its middle held. A reconstruction may have been missed.", "The remaining notes are on the crystal's structure and ground state.", "Sm is calculated as trivalent, with its 4f electrons held in the core, so their moment and levels are left out. Its PAW file is pslibrary's, regenerated with an added f projector that was set by agreement with VASP.", "Sm's empty 4f level may really lie below the conduction band, and narrow the gap.", "The gap in r²SCAN is usually too narrow, unless a real 4f level lies inside it."], "values": {"mean_surface_energy_J_per_m2": 0.72, "ionisation_energy_eV": [4.98, 4.88], "electron_affinity_eV": [2.13, 2.04], "ionisation_energy_hse06_eV": [5.27, 5.19], "electron_affinity_hse06_eV": [2.0, 1.92], "filled_surface_states_above_valence_top_eV": 0.26, "mean_tensile_surface_stress_averaged_over_directions_N_per_m": 0.0, "outer_atoms_move_out_from_slab_middle_A": [{"H": 0.0}, {"H": -0.06}]}, "structure": {"cell": {"a": 6.198, "c": 9.351}, "sites": [["Sm", "4a", 0.2275, 0.2275, 0], ["Mg", "8b", 0.0302, 0.738, 0.9006], ["H", "4a", 0.7462, 0.7462, 0], ["H", "8b", 0.0261, 0.9615, 0.3777], ["H", "8b", 0.065, 0.4233, 0.824], ["H", "8b", 0.1586, 0.6909, 0.5041]], "relaxed_in": "r²SCAN", "starting_structure": "a calculated one from the Materials Project", "slab": {"atoms": 120, "thickness_A": 15.5, "surface_cell": {"a": 6.2, "b": 11.22, "gamma": 90.0}}}, "ground_state": {"method": "r²SCAN", "program": "our DFT code", "energy_above_hull_meV_per_atom": 33, "magnetic_order_without_4f_moments": "none"}, "notes_on_the_results": {"notes": ["Another cut of this face gives 0.66 J/m², as the mean of its two sides."]}, "run_times": {"this_property": ["The learned potential PET-OMat, first guess at the structure, which DFT may not use (40 atoms): 11 s on 4 vCPUs (AMD EPYC).", "The learned potential PET-OMat, screening and relaxations of candidate slabs, 4 runs: from 2.7 min (at most 128 atoms, 1 face) to 12 min (at most 200 atoms, 6 faces) on 16 vCPUs (AMD EPYC), summing to 28 min.", "Our DFT code, r²SCAN relaxation in a fixed cell, 10 runs (cell with vacuum): from 24 s (120 atoms, 6 k-points, 5 steps) to 87 s (80 atoms, 6 k-points, 7 steps) on 16 vCPUs, summing to 11 min.", "Our DFT code, r²SCAN single point, 17 runs (cell with vacuum): from 6 s (80 atoms, 4 k-points) to 81 s (120 atoms, 8 k-points) on 16 vCPUs, summing to 11 min.", "Our DFT code, r²SCAN single point, 3 runs (40 atoms): from 29 s (48 k-points) to 39 s (40 k-points) on 4 vCPUs (Intel Xeon), summing to 97 s.", "Our DFT code, r²SCAN single point with band energies, 5 runs (120 atoms, cell with vacuum): from 35 s (16 k-points, bands at 16 k-points) to 2.0 min (12 k-points, bands at 14 k-points) on 16 vCPUs, summing to 6.4 min.", "Our DFT code, r²SCAN single point with band energies (40 atoms, 32 k-points, bands at 1 k-point): 21 s on 4 vCPUs (Intel Xeon).", "Our DFT code, HSE06 single point with band energies (40 atoms, 32 k-points, bands at 2 k-points): 2.0 min on 16 vCPUs (AMD EPYC).", "Our DFT code, HSE06 single point, 5 runs (80 atoms, 4 k-points, cell with vacuum): 3.1 to 22 min each on 16 vCPUs, summing to 47 min.", "Together these used 28 vCPU-hours.", "These runs were for 5 cuts of its faces together."]}}